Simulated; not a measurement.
{"formula": "HfV2", "space_group": "I4/mmm", "property": "magnetic ground state among collinear orders", "method": {"name": "r²SCAN", "program": "dft", "known_error": "On metals of V to Ni other than oxides and halides in our tests, it told rightly whether a magnet has a net moment or is an antiferromagnet in 82 of 96, made strong magnets' net moments 14% too large on average, and gave moments to 13 of 22 that have no magnetic order. Its competing phases and elements may have used any of our builds. Put on one zero, their energies agreed within 0.13 meV per atom in nine of ten, but about one magnetic run in fifty ended in another state."}, "notes": ["The moments are spins alone, and a site's is that within a sphere whose radius is about 0.4 of its atom's shortest bond.", "The values with spin–orbit coupling rest on a further run, with no atom moved and the spins started along c. All the others leave it out.", "Plain r²SCAN's moments in the antiferromagnetic metals that we tested were about right where the measured ones are large, but 1 to 2 μB too high where those are about 2 μB or less. Plain r²SCAN also gives moments, small or large, to many metals that have no magnetic order.", "r²SCAN's large moments on V made several metals' volumes over 5% too large in our tests."], "caution": "Some of these results are doubtful; see the notes after them.", "structure": {"cell": {"a": 3.239, "c": 9.898}, "sites": [["Hf", "2a", 0, 0, 0], ["V", "4e", 0, 0, 0.325]], "relaxed_in": "r²SCAN", "starting_structure": "a calculated one from the Alexandria database"}, "values": {"magnetic_order": "antiferromagnetic", "kind_of_order_is_decided_in_this_method": true, "net_moment_μB_per_formula_unit": 0.0, "site_moments_μB": {"V": [1.98, -1.98]}, "with_spin_orbit": {"sizes_of_spin_moments_μB": {"V": 1.97}}, "without_it_on_the_same_k_points": {"sizes_of_spin_moments_μB": {"V": 1.97}}, "list_of_orders": [{"order": "the ground state's order (spins opposed in half of the V–V pairs at 2.73 Å and all at 3.46 Å)", "energy_meV_per_magnetic_atom": -206}, {"order": "spins opposed in half of the V–V pairs at 2.73 Å and none at 3.46 Å", "energy_meV_per_magnetic_atom": -141}, {"order": "spins opposed in all of the V–V pairs at 2.73 Å and all at 3.46 Å", "energy_meV_per_magnetic_atom": -82}, {"order": "spins opposed in all of the V–V pairs at 2.73 Å and none at 3.46 Å", "energy_meV_per_magnetic_atom": -41}, {"order": "parallel spins (1.2 μB on V)", "energy_meV_per_magnetic_atom": 0}]}, "ground_state": {"method": "r²SCAN", "program": "dft", "energy_above_hull_meV_per_atom": 7}, "notes_on_the_results": {"notes": ["By their coarse meshes of k-points, the list's energies can be several meV off.", "Spins are opposed in half of the V–V pairs at 2.73 Å and in all at 3.24 Å.", "This is the lowest state found from 17 collinear starts. The list's distances and energies, per V, are from rougher runs with fewer k-points, on one structure close to the final one. With the two compared states relaxed and with the full k-points, this state lies 101 meV per V below the state without moments. The list leaves out further states, from +21 up.", "In its magnetic order, a distortion strains the crystal by up to 1.6%, which is averaged out in the structure that is given."]}}